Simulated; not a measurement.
{"series": "Adatoms on two layers of pseudomorphic Ir on Rh(111)", "what_changes": "the adatom", "about": "These values are gathered from the members' own records, and the series may have further members that aren't given here. A pair of members is compared in the methods that have both. The methods disagree on it if two put it in opposite orders, each by more than any stated margin, and it's otherwise too close to tell if one is within that margin. Signs are counted likewise. A percentage is null where the mean size is within the margin. Agreement between methods doesn't show that they're right.", "quantities": [{"quantity": "barrier for hopping, in the easiest direction, in eV", "methods_and_checks": ["Plane-wave PAW in the DFT code. Sites and paths were searched on a learned potential that was corrected to each member's first method, and were converged in every semilocal one, while any hybrid's values are single points. A barrier for hopping is the highest saddle on the lowest route that was found from the adatom's lowest site to a copy of it, less that site's energy. On flat faces, mostly of metals, r²SCAN+rVV10's barriers have a median error of 26% against 87 measurements, which misses our mark of 20%. No strained, capped, alloyed or partly covered metal was among them."], "members": [{"member": "Co", "note": "Its own record lists a doubt.", "PBEsol": 0.263, "r²SCAN+rVV10": 0.193, "RPBE": 0.209}, {"member": "Cu", "note": "Its own record lists a doubt.", "PBEsol": 0.153, "r²SCAN+rVV10": 0.157, "RPBE": 0.129}, {"member": "Mo", "note": "Its own record lists a doubt.", "PBEsol": 0.555, "r²SCAN+rVV10": 0.554, "RPBE": 0.546}, {"member": "Ru", "note": "Its own record lists a doubt.", "PBEsol": 0.293, "r²SCAN+rVV10": 0.226, "RPBE": 0.26}, {"member": "Rh", "note": "Its own record lists a doubt.", "PBEsol": 0.215, "r²SCAN+rVV10": 0.208, "RPBE": 0.205}, {"member": "W", "note": "Its own record lists a doubt.", "PBEsol": 0.644, "r²SCAN+rVV10": 0.647, "RPBE": 0.637}, {"member": "Ir", "note": "Its own record lists a doubt.", "PBEsol": 0.324, "r²SCAN+rVV10": 0.309, "RPBE": 0.314}], "agreement": {"margin": 0.02, "all methods": {"on_each_member's_sign": {"agree": 7, "disagree": 0}, "on_each_pair's_order": {"agree": 19, "disagree": 0, "too_close_to_tell": 2}}, "r²SCAN+rVV10 against PBEsol": {"on_each_member's_sign": {"agree": 7, "disagree": 0}, "on_each_pair's_order": {"agree": 19, "disagree": 0, "too_close_to_tell": 2}, "mean_difference": -0.0219, "mean_absolute_difference_as_percent_of_the_mean_size": 6.8, "mean_absolute_difference_in_changes_between_members_as_percent_of_their_mean_size": 17.0}, "RPBE against PBEsol": {"on_each_member's_sign": {"agree": 7, "disagree": 0}, "on_each_pair's_order": {"agree": 20, "disagree": 0, "too_close_to_tell": 1}, "mean_difference": -0.021, "mean_absolute_difference_as_percent_of_the_mean_size": 6.0, "mean_absolute_difference_in_changes_between_members_as_percent_of_their_mean_size": 9.2}}}, {"quantity": "adsorption energy, in eV", "methods_and_checks": ["Plane-wave PAW in the DFT code. Sites and paths were searched on a learned potential that was corrected to each member's first method, and were converged in every semilocal one, while any hybrid's values are single points. An adsorption energy is from the clean slab and the free atom, and is negative where the atom binds. Against 26 measured adsorption energies of metal atoms, nearly all on metals, r²SCAN+rVV10's median error is 26% (0.53 eV; always guessing the measured median gives 15%), and it binds too strongly in 21. That misses our mark of 10%."], "members": [{"member": "Co", "note": "Its own record lists a doubt.", "PBEsol": -4.685, "r²SCAN+rVV10": -4.143, "RPBE": -3.525}, {"member": "Cu", "note": "Its own record lists a doubt.", "PBEsol": -3.625, "r²SCAN+rVV10": -3.706, "RPBE": -2.824}, {"member": "Mo", "note": "Its own record lists a doubt.", "PBEsol": -5.912, "r²SCAN+rVV10": -4.868, "RPBE": -4.72}, {"member": "Ru", "note": "Its own record lists a doubt.", "PBEsol": -5.704, "r²SCAN+rVV10": -5.008, "RPBE": -4.414}, {"member": "Rh", "note": "Its own record lists a doubt.", "PBEsol": -5.316, "r²SCAN+rVV10": -4.549, "RPBE": -4.063}, {"member": "W", "note": "Its own record lists a doubt.", "PBEsol": -7.459, "r²SCAN+rVV10": -6.671, "RPBE": -6.25}, {"member": "Ir", "note": "Its own record lists a doubt.", "PBEsol": -6.121, "r²SCAN+rVV10": -5.428, "RPBE": -4.786}], "agreement": {"margin": 0.02, "all methods": {"on_each_member's_sign": {"agree": 7, "disagree": 0}, "on_each_pair's_order": {"agree": 20, "disagree": 1}}, "r²SCAN+rVV10 against PBEsol": {"on_each_member's_sign": {"agree": 7, "disagree": 0}, "on_each_pair's_order": {"agree": 20, "disagree": 1}, "mean_difference": 0.636, "mean_absolute_difference_as_percent_of_the_mean_size": 11.9, "mean_absolute_difference_in_changes_between_members_as_percent_of_their_mean_size": 26.3}, "RPBE against PBEsol": {"on_each_member's_sign": {"agree": 7, "disagree": 0}, "on_each_pair's_order": {"agree": 21, "disagree": 0}, "mean_difference": 1.18, "mean_absolute_difference_as_percent_of_the_mean_size": 21.2, "mean_absolute_difference_in_changes_between_members_as_percent_of_their_mean_size": 12.8}}}]}